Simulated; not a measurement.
{"formula": "Ta2Nb5Cr", "space_group": "Pbam", "property": "orbital make-up of the electronic states", "method": {"name": "r²SCAN, with Löwdin's projections of the states", "program": "our DFT code", "known_error": "In our tests on 61 crystals, our DFT code and VASP agreed within 0.05 eV on a centre and 1 point on a share nine times in ten, but another choice of orbitals often changes a share by 10 to 60% of itself, and typically moves a centre by 0.1 eV, or by 0.3 for an early metal's d and 0.7 for a metal's p."}, "notes": ["Our DFT code projects the states on free atoms' orbitals, made orthogonal by Löwdin's method, and our own script averages over energy, so counts and shares are approximate.", "A shell's centre is the mean energy of the middle 80% of its filled states, over all its element's atoms, and its marks are the means around their 10% and 90% points. Its count includes its share of the bonds, so a formally empty shell has one too.", "Energies are from the Fermi level, and states are counted down to −17 eV. A shell may have gaps between its marks, so its centre is a mean and needn't be a level. Weight in a distant band can pull a mark far out, and the centre too.", "Densities of states are of both spins, and are converged to about 5%, except beside narrow peaks and in dips. Those at the Fermi level are averaged over about 0.1 eV, so beside a steep edge they take in its tail.", "The rest of the states lies in shells that aren't named, such as most elements' outer s, or in no orbital, as between the atoms. Most metals' empty p shells aren't projected on, so their neighbours' counts and shares take in part of that weight.", "These states are calculated without spin–orbit coupling, which would split Ta 5d.", "The remaining notes are on the crystal's structure and ground state.", "r²SCAN puts the magnetic metals Cr, Fe and Co too low in energy beside many of their compounds, so one that has been made can seem unstable, most of all where that element is among its competing phases.", "r²SCAN can give a metal moments that are too large, or that the real one lacks, and can choose the wrong order."], "caution": "The crystal's structure or ground state is in some doubt; see the notes after the results.", "structure": {"cell": {"a": 6.538, "b": 13.049, "c": 3.295}, "sites": [["Ta", "4g", 0.2467, 0.376, 0], ["Nb", "2b", 0, 0, 0.5], ["Nb", "4g", 0.2435, 0.125, 0], ["Nb", "4h", 0.0067, 0.7458, 0.5], ["Cr", "2d", 0, 0.5, 0.5]], "relaxed_in": "r²SCAN", "starting_structure": "a calculated one from the Alexandria database"}, "values": {"filled_shells": {"Ta 5d": {"electrons_per_atom": 3.9, "centre_eV": -1.79, "lower_mark_eV": -3.5, "upper_mark_eV": -0.4}, "Nb 4d": {"electrons_per_atom": 4.3, "centre_eV": -1.77, "lower_mark_eV": -3.5, "upper_mark_eV": -0.4}, "Cr 3d": {"electrons_per_atom": 4.9, "centre_eV": -2.08, "lower_mark_eV": -3.3, "upper_mark_eV": -0.6}}, "states_at_the_fermi_level_per_eV_per_atom": 0.96, "mean_states_per_eV_per_atom_in_ranges_from_the_fermi_level": {"−1.5 to 0 eV": 1.36, "−0.3 to 0 eV": 1.17, "0 to 0.3 eV": 0.88, "0 to 1.5 eV": 0.76}, "shares_at_the_fermi_level_percent": {"Nb 4d": 55, "Ta 5d": 21, "Cr 3d": 9, "the rest": 15}, "states_at_the_fermi_level_per_eV_per_atom_of_its_element": {"Ta 5d": 0.81, "Nb 4d": 0.84, "Cr 3d": 0.7}}, "ground_state": {"method": "r²SCAN", "program": "our DFT code", "energy_above_hull_meV_per_atom": 65, "magnetic_order": "antiferromagnetic"}, "notes_on_the_results": {"notes": ["Within 1.5 eV of the Fermi level the density of states, per eV and atom and averaged over about 0.1 eV, is highest (1.55) at −1.35 eV. Within 1.5 eV of the Fermi level it is lowest (0.48) at +1.45 eV.", "The remaining notes are on the crystal's structure and ground state.", "In its magnetic order, a distortion shifts atoms by up to 0.01 Å, which is averaged out in the structure that is given."]}, "run_times": {"this_property": ["Our DFT code, r²SCAN single point with density of states (32 atoms, 108 k-points, 605-point k-mesh for the density of states, spin-polarised): 12 min on 16 vCPUs (Intel Xeon)."]}}